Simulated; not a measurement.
{"formula": "TaPtB", "space_group": "Cmcm", "property": "Bader charges", "method": {"name": "r²SCAN, with Bader's analysis of the density", "program": "our DFT code", "known_error": "In our tests on over 100 crystals, our DFT code's and VASP's mean charges of an element differed by 0.01 e in the median, and by about 0.3 e at most, in perchlorates, where our DFT code's match a calculation with all the electrons."}, "notes": ["A Bader charge is not an oxidation state: in a salt it's usually smaller, and in an alloy it also counts how the atoms share the space.", "Our own script averages the atoms' charges, and gives any maximum of the density on a bond between two like atoms of a non-metal or metalloid to those atoms.", "Electrons between the atoms, as in an electride, count as an atom's unless the density has a maximum there.", "The values leave out spin–orbit coupling."], "values": {"mean_charges_e": {"Ta": 1.65, "Pt": -0.84, "B": -0.81}, "mean_basin_volumes_Å3": {"Ta": 11.7, "Pt": 17.6, "B": 8.5}}, "structure": {"cell": {"a": 3.432, "b": 14.006, "c": 3.141}, "sites": [["Ta", "4c", 0, 0.0907, 0.25], ["Pt", "4c", 0, 0.3052, 0.25], ["B", "4c", 0, 0.4685, 0.25]], "relaxed_in": "r²SCAN", "starting_structure": "a calculated one from the Open Quantum Materials Database"}, "ground_state": {"method": "r²SCAN", "program": "our DFT code", "energy_above_hull_meV_per_atom": 2, "magnetic_order": "none"}, "run_times": {"this_property": ["Our DFT code, r²SCAN single point with Bader charges (6 atoms, 1,152 k-points): 23 s on 4 vCPUs (AMD EPYC)."]}}